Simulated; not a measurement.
{"step": "CH3OH* → CH3* + OH*", "covered_by": "PF3*, 4 in the cell, or 3.6 a nm²", "face": "Mo(110)", "about": "Part of a network of reactions for the thermal atomic layer deposition of Mo on itself. The slab was cut from the crystal at rev-vdW-DF2's lattice (a = 3.149 Å), and is 6.7 Å thick, with its lowest 50% of atoms held. In rev-vdW-DF2's tests of this slab with Cl, CO and an adatom, a finer k-mesh than the energies' moved an energy of adsorption by up to 0.03 eV (1.5%), a wider cell (where the site was the same) by 0.02 eV (0.8%), and more held layers by 0.02 eV (0.9%), where the percentages are of those energies' mean size. ", "method": "Plane-wave PAW DFT in our DFT code. rev-vdW-DF2 made the structures and vibrations, from starts that learned potentials proposed, and r²SCAN+rVV10, optB88-vdW and RPBE are single points on those structures. optB88-vdW is close kin to rev-vdW-DF2, so their agreement shows little. RPBE has no dispersion, so it binds large fragments too weakly, to the slab and to each other. A star marks what is adsorbed. Energies are electronic, with no zero-point energy unless they say so. PET-MAD ran with D3 dispersion. The slab is Mo64, with its lowest 32 atoms held, in a cell of 1.12 nm² by 22.5 Å, with a dipole correction. Its k-mesh is 2×2 shifted for structures and 3×3 for energies, which are extrapolated from a Gaussian smearing of 0.2 eV. Each energy had a search for lower electronic states. rev-vdW-DF2's also tested for a magnet, and the other methods have spin only where it found one. In a bond or a structure the slab's atoms are marked (s) and the layer's (l), and z is from the slab's highest atom under the layer alone. Atoms count as bonded within 1.22 times the sum of their covalent radii plus 0.1 Å, and hollows of different stacking aren't told apart. Wavenumbers are with the slab held still, so by the reduced mass the stretch of a bond to one of its atoms is too low, by up to about half where that atom is much the lighter. The layer is held still too, so the stretch of a heavy atom's bond to one of its light atoms can be several times too low. The layer's copies are spectators, and whatever the equation names is added to them. Every structure has that same count, which stay whole on the slab but are arranged anew, and its energy is taken against the layer alone, as its own search arranged it, which needn't be the lowest way. What is added can squeeze the spectators into the rest of a small cell, which can cost more than on a wide face at this coverage. Only a metal atom that is added, bare or in a complex, may bond to spectators, and not if one of its ligands is their like. Any other bond to one counts as another species, and so as another step. Whether such a layer would form, or last at a process's temperature, isn't tested here. Each reactant and product is at its lowest found, in a cell of its own with the whole layer.", "the_layer_alone_in_rev-vdW-DF2": {"copies_by_their_bonds": {"P to 2 Mo": 4}}, "search": "The learned potential PET-MAD began 18 scans and 40 guesses with the bonds half made, tried tops in 112 further arrangements of the spectators, and refined the lowest. DFT tried 3 of its lowest paths, and a lower one may exist. Moves between sites, of the spectators too, are taken to be faster than the step.", "known_errors": ["Against 15 barriers of small molecules on Ru, Rh, Ir and NiAl, derived from measurements (three are those of functionals that match molecular beams, one of them RPBE), the mean absolute error was 0.41 eV (46% of the mean size) in rev-vdW-DF2, 0.50 (55%) in r²SCAN+rVV10, 0.35 (39%) in optB88-vdW and 0.16 (18%) in RPBE. On average rev-vdW-DF2 put the 7 from the gas 0.56 eV (77%) too low, the 5 splittings on the surface 0.29 eV (31%) too low and the 3 recombinations 0.28 eV (22%) too high. In rev-vdW-DF2, 29 differences between them of over 0.2 eV (0.87 on average) were 58% off, and 86% had the right sign. So rev-vdW-DF2 missed our pass mark (0.2 eV and 25%, with differences under 50% off and 85% right in sign). RPBE met it. Trends between faces are barely tested. No measured case had a halogen, a precursor or a large ligand, or was on Mo or a silicide.", "That check is of clean faces. Among spectators only two values were checked, water's binding among O on Ru and CO's barrier to burning among O on Rh (with 0.44 of a layer, against the measured 0.5), and the mean absolute error was 0.18 eV (20% of the mean size) in rev-vdW-DF2, 0.33 (37%) in r²SCAN+rVV10, 0.18 (21%) in optB88-vdW and 0.27 (30%) in RPBE. These are too few for a pass.", "A lower arrangement may exist. A fragment that is no step's reactant has seldom had such a start.", "Of 161 random states and tops on covered faces, a search twice as long from another seed found one lower by over 0.1 eV for 29 (18%), by 1.12 eV at most, and only a higher one for 25. It found one for 1 of the 2 that had none.", "In 14 random cases with no spin in the narrower cells, VASP's r²SCAN+rVV10 gave the saddles' heights over their two ends within 0.008 eV of this program's on average (1.0% of their mean size), and 0.04 eV at worst."], "outcome": "The top is a saddle that was converged on DFT's forces, with a negative curvature along its mode. DFT relaxations from its two sides gave the structures before and after it. Those could stop at 0.05 eV/Å, so either may be a shelf and no true minimum.", "top_above_the_reactants_eV": {"covered": {"rev-vdW-DF2": 1.12, "r²SCAN+rVV10": 1.15, "optB88-vdW": 1.1, "RPBE": 1.19, "range": "0.09 eV, 8% of their mean size (0.05 eV without RPBE)"}, "clean": {"rev-vdW-DF2": 1.03, "r²SCAN+rVV10": 1.15, "optB88-vdW": 1.02, "RPBE": 1.25}}, "top_above_the_free_molecule_eV": {"covered": {"rev-vdW-DF2": -0.07, "r²SCAN+rVV10": -0.16, "optB88-vdW": -0.18, "RPBE": 0.76, "range": "0.94 eV, 321% of their mean size (0.11 eV without RPBE)", "signs": "differ, but only by RPBE's"}, "clean": {"rev-vdW-DF2": 0.19, "r²SCAN+rVV10": 0.19, "optB88-vdW": 0.15, "RPBE": 0.98}}, "top_above_the_products_eV": {"covered": {"rev-vdW-DF2": 2.98, "r²SCAN+rVV10": 3.1, "optB88-vdW": 2.88, "RPBE": 3.02, "range": "0.22 eV, 7% of their mean size (0.22 eV without RPBE)"}, "clean": {"rev-vdW-DF2": 2.99, "r²SCAN+rVV10": 3.33, "optB88-vdW": 2.93, "RPBE": 2.82}}, "reaction_energy_eV": {"covered": {"rev-vdW-DF2": -1.85, "r²SCAN+rVV10": -1.95, "optB88-vdW": -1.79, "RPBE": -1.82, "range": "0.16 eV, 9% of their mean size (0.16 eV without RPBE)", "signs": "agree"}, "clean": {"rev-vdW-DF2": -1.97, "r²SCAN+rVV10": -2.18, "optB88-vdW": -1.91, "RPBE": -1.57}}, "rise_of_the_top_from_the_clean_face_eV": {"rev-vdW-DF2": -0.26, "r²SCAN+rVV10": -0.34, "optB88-vdW": -0.32, "RPBE": -0.22, "range": "0.12 eV, 42% of their mean size (0.08 eV without RPBE)", "signs": "agree"}, "rates": {"about": "By transition-state theory, at kT/h over the highest in free energy of the top and the two sides, with no tunnelling, diffusion or count of equivalent paths. Where two fragments meet, a constant is per site, and is to be multiplied by both coverages. The adsorbate's atoms vibrate harmonically on a rigid slab, with imaginary modes and those under 50 cm⁻¹ raised to that, which understates the entropy of what is loosely bound. They leave out the layer's own vibrations and the entropy of its arrangements.", "°C": [200, 300, 400], "forward": {"rev-vdW-DF2_zero_point_change_to_the_top_eV": -0.17, "rev-vdW-DF2_prefactor_over_the_top_at_300_°C_per_s": "2.6e+13", "log10_rate_constant_per_s": {"rev-vdW-DF2": [3.2, 5.1, 6.4], "r²SCAN+rVV10": [2.9, 4.8, 6.2], "optB88-vdW": [3.4, 5.3, 6.6], "RPBE": [2.4, 4.5, 5.9], "range": [1.0, 0.8, 0.7], "range_without_RPBE": [0.5, 0.5, 0.4]}}, "backward": {"rev-vdW-DF2_zero_point_change_to_the_top_eV": 0.0, "rev-vdW-DF2_prefactor_over_the_top_at_300_°C_per_s": "1.4e+14", "log10_rate_constant_per_s": {"rev-vdW-DF2": [-17.7, -12.1, -8.1], "r²SCAN+rVV10": [-19.0, -13.1, -9.0], "optB88-vdW": [-16.7, -11.2, -7.4], "RPBE": [-18.1, -12.4, -8.4], "range": [2.3, 1.9, 1.6], "range_without_RPBE": [2.3, 1.9, 1.6]}}, "from_the_gas": {"about": "Of an ideal gas that is trapped at every collision, and then either leaves or takes this step, on 15 sites a nm². It assumes a free way to where the path begins, which may be a ready hole in the layer, so the real chance may be orders of magnitude lower.", "collisions_per_site_and_s_at_10_Pa": [14000.0, 13000.0, 12000.0], "log10_chance_per_collision_if_the_way_in_is_free": {"rev-vdW-DF2": [-1.9, -2.0, -2.1], "r²SCAN+rVV10": [-1.1, -1.3, -1.5], "optB88-vdW": [-0.9, -1.1, -1.3], "RPBE": [-10.8, -9.4, -8.3], "range": [9.9, 8.3, 7.0], "range_without_RPBE": [1.0, 0.9, 0.8]}}}, "in_rev-vdW-DF2": {"apart": {"CH3OH*": "O to 1 Mo", "CH3*": "C to 3 Mo", "OH*": "O to 3 Mo"}, "along_the_path": {"before": {"eV_against_the_top_on_the_structures_mesh": -1.06, "parting_C1–O5_Å": 1.48, "bonded": "O to 2 Mo"}, "top": {"eV_against_the_top_on_the_structures_mesh": 0.0, "parting_C1–O5_Å": 2.13, "bonded": "O to 2 Mo"}, "after": {"eV_against_the_top_on_the_structures_mesh": -2.67, "parting_C1–O5_Å": 3.06, "bonded": "C to 3 Mo; H to 1 Mo; O to 3 Mo"}}, "at_the_top": {"bonds_to_the_slab_Å": {"O5–Mo(s)": [2.15, 2.2]}, "own_bonds_Å": {"C1–H2": 1.09, "C1–H3": 1.09, "C1–H4": 1.09, "O5–H6": 0.98}, "bader_charge_e": -0.33, "bader_charges_e": {"C1": -0.02, "H2": 0.09, "H3": 0.08, "H4": 0.04, "O5": -1.09, "H6": 0.58}, "work_function_eV": {"the_layer_alone": 5.43, "with_it": 5.27}, "moment_of_the_cell_μB": 0.43, "wavenumbers_cm-1": "417i 72 114 130 154 269 355 546 629 680 736 958 1340 1364 2968 3131 3204 3493", "to_the_nearest_spectators_Å": ["H6–F(l) 2.18", "H2–F(l) 2.44", "H4–F(l) 2.69"], "structure_Å": "C1 0.00 0.00 2.94; H2 1.05 0.14 3.19; H3 -0.76 0.48 3.54; H4 -0.28 -0.96 2.49; O5 -0.08 1.71 1.65; H6 -0.13 2.43 2.32; Mo(s) 1.34 1.78 -0.03; Mo(s) -1.44 1.89 -0.01; F(l) 0.83 4.38 2.55; F(l) 3.31 -0.77 3.12; F(l) 0.25 -3.42 3.45"}}, "doubts": ["The barrier to getting through the layer from the gas has no estimate here, and may be what limits this step."], "run_times": ["a search for a fragment's layers with the learned potential PET-MAD (100 atoms): 1,724 s on 16 vCPUs (AMD EPYC).", "anneals by molecular dynamics, and relaxations with a learned potential, and not DFT (80 atoms): 136 s on one shared H100.", "relaxations with a learned potential, and not DFT (80 atoms): 2 s on one shared H100.", "rev-vdW-DF2 relaxation of a slab in our DFT code, 4 runs (80 atoms): 126 to 213 s each on 16 vCPUs (AMD EPYC).", "rev-vdW-DF2 single point on a slab in our DFT code, with a search for lower electronic states, 3 runs (80 to 86 atoms): 33 to 673 s each on 16 vCPUs (AMD EPYC, Intel Xeon).", "a search for a fragment's poses with the learned potential PET-MAD (70 atoms): 112 s on 16 vCPUs (AMD EPYC).", "a search for a step's saddles with the learned potential PET-MAD, 2 runs (70 to 86 atoms): 973 to 3,419 s each on 16 vCPUs (AMD EPYC, Intel Xeon).", "a search for a fragment's poses among spectators with the learned potential PET-MAD (86 atoms): 334 s on 16 vCPUs (AMD EPYC).", "rev-vdW-DF2 search for a saddle and its ends in our DFT code, with the learned potential PET-MAD choosing the steps (86 atoms): 1,494 s on 16 vCPUs (AMD EPYC).", "r²SCAN+rVV10 single point on a slab in our DFT code, with a search for lower electronic states, 2 runs (80 to 86 atoms): 118 to 553 s each on 16 vCPUs (AMD EPYC).", "optB88-vdW single point on a slab in our DFT code, with a search for lower electronic states, 2 runs (80 to 86 atoms): 39 to 444 s each on 16 vCPUs (AMD EPYC).", "RPBE single point on a slab in our DFT code, with a search for lower electronic states, 2 runs (80 to 86 atoms): 34 to 195 s each on 16 vCPUs (AMD EPYC).", "rev-vdW-DF2 force constants of an adsorbate by finite differences in our DFT code (86 atoms): 748 s on 16 vCPUs (Intel Xeon)."]}